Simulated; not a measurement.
{"formula": "Y2CoRh", "space_group": "Amm2", "property": "magnetic ground state among collinear orders", "method": {"name": "r²SCAN", "program": "dft", "known_error": "On metals of V to Ni other than oxides and halides in our tests, it told rightly whether a magnet has a net moment or is an antiferromagnet in 82 of 96, made strong magnets' net moments 14% too large on average, and gave moments to 13 of 22 that have no magnetic order. Its competing phases and elements may have used any of our builds. Put on one zero, their energies agreed within 0.13 meV per atom in nine of ten, but about one magnetic run in fifty ended in another state."}, "notes": ["The moments are spins alone, and a site's is that within a sphere whose radius is about 0.4 of its atom's shortest bond.", "A label such as Y2 counts that element's sites, in the structure's order.", "r²SCAN puts the magnetic metals Cr, Fe and Co too low in energy beside many of their compounds, so one that has been made can seem unstable, most of all where that element is among its competing phases.", "Plain r²SCAN's moments in the antiferromagnetic metals that we tested were about right where the measured ones are large, but 1 to 2 μB too high where those are about 2 μB or less. Plain r²SCAN also gives moments, small or large, to many metals that have no magnetic order."], "caution": "Some of these results are doubtful; see the notes after them.", "values": {"magnetic_order": "antiferromagnetic", "kind_of_order_is_decided_in_this_method": true, "net_moment_μB_per_formula_unit": 0.0, "site_moments_μB": {"Y2": [0.17, -0.17], "Co": [1.6, -1.6], "Rh": [0.12, -0.12]}, "list_of_orders": [{"order": "the ground state's order (spins opposed in none of the Co–Co pairs at 3.93 Å, none at 3.97 Å and all at 5.78 Å)", "energy_meV_per_magnetic_atom": -54}, {"order": "spins opposed in none of the Co–Co pairs at 3.93 Å, all at 3.97 Å and all at 5.78 Å", "energy_meV_per_magnetic_atom": -10.1}, {"order": "parallel spins", "energy_meV_per_magnetic_atom": 0}, {"order": "spins opposed in none of the Co–Co pairs at 3.93 Å, all at 3.97 Å and none at 5.78 Å", "energy_meV_per_magnetic_atom": 23}, {"order": "spins opposed in all of the Co–Co pairs at 3.93 Å, none at 3.97 Å and half at 5.78 Å", "energy_meV_per_magnetic_atom": 57}]}, "structure": {"cell": {"a": 3.967, "b": 3.913, "c": 10.945}, "sites": [["Y", "2a", 0, 0, 0], ["Y", "2b", 0.5, 0, 0.2851], ["Co", "2a", 0, 0, 0.7086], ["Rh", "2b", 0.5, 0, 0.5647]], "relaxed_in": "r²SCAN", "starting_structure": "a calculated one from the Alexandria database"}, "ground_state": {"method": "r²SCAN", "program": "dft", "energy_above_hull_meV_per_atom": 108}, "notes_on_the_results": {"notes": ["By their coarse meshes of k-points, the list's energies can be several meV off.", "Another structure of this formula, one built by analogy in space group Fm-3m, lies 61 meV per atom below the crystal.", "Spins are parallel out to 5.57 Å, and opposed in all of the Co–Co pairs at 5.81 Å and in all at 7.04 Å. The spins form alternating (001) layers, 5.5 Å apart.", "This is the lowest state found from seven collinear starts. The list's distances and energies, per Co, are from rougher runs with fewer k-points, on the structure relaxed from parallel spins. With the two compared states relaxed and with the full k-points, this state lies 55 meV per Co below parallel spins. The list leaves out further states, from +97 up."]}}